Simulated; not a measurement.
{"formula": "Mg2Pt4Si3", "space_group": "Cmce", "property": "band gap", "method": {"name": "HSE06, without phonons or spin–orbit coupling", "program": "dft", "known_error": "In our tests HSE06 closed several narrow gaps, of up to 0.3 eV, and an optical one of 0.75 eV. A zero can also be false where the real crystal has a lower symmetry."}, "structure": {"cell": {"a": 5.481, "b": 14.755, "c": 6.943}, "sites": [["Mg", "8f", 0, 0.0918, 0.3967], ["Pt", "8e", 0.25, 0.4325, 0.25], ["Pt", "8f", 0, 0.1781, 0.0351], ["Si", "4a", 0, 0, 0], ["Si", "8e", 0.25, 0.2645, 0.25]], "relaxed_in": "r²SCAN", "starting_structure": "a calculated one from the Alexandria database"}, "values": {"band_gap_eV": 0.0, "band_gap_with_spin_orbit_eV": null}, "ground_state": {"method": "r²SCAN", "program": "dft", "energy_above_hull_meV_per_atom": 42, "band_gap_eV": 0.0, "band_gap_with_spin_orbit_eV": 0.0, "magnetic_order": "none"}, "notes_on_the_results": {"notes": ["HSE06 with spin–orbit coupling wasn't run, since so plain a metal would have no gap with it either."]}, "run_times": {"this_property": ["HSE06 single point with band energies (18 atoms, 48 k-points, bands at 10 k-points): 46 s on 16 vCPUs (AMD EPYC)."]}}